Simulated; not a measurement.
{"formula": "SrAg2PbCl6", "space_group": "R-3", "property": "refractive index and optical absorption", "method": {"name": "r²SCAN with spin–orbit coupling, by independent particles, with the shift that would give HSE06's gap without the coupling, and without excitons, local fields or phonons", "program": "dft", "known_error": "In our tests it missed 15 measured gaps of compounds of Tl, Pb or Bi by 0.4 eV on average, mostly too low, and eight refractive indices were 4% too high."}, "notes": ["Each transition is smeared by 0.1 eV, which limits how well an onset is placed.", "In our tests on five halides of Tl or Pb, HSE06's gap with the coupling was 0.4 to 1.0 eV narrower than the measured one.", "The remaining notes are on the crystal's structure and ground state.", "r²SCAN+rVV10 puts Cu's and Ag's filled d levels too high, so such a compound's gap is typically 1 to 2 eV too narrow, and can close.", "With spin–orbit coupling a gap in r²SCAN+rVV10 is usually too narrow, so it needn't be nearer the real one than the gap without."], "structure": {"cell": {"a": 6.968, "c": 20.257}, "sites": [["Ag", "6c", 0, 0, 0.3234], ["Sr", "3a", 0, 0, 0], ["Pb", "3b", 0, 0, 0.5], ["Cl", "18f", 0.0064, 0.3499, 0.0774]], "relaxed_in": "r²SCAN+rVV10", "starting_structure": "a calculated one from the Alexandria database"}, "values": {"refractive_index_at_long_wavelengths": 1.88, "electronic_permittivity": 3.54, "refractive_index_at_589_nm": 1.94, "refractive_index_at_589_nm_by_polarisation": {"across c": 1.92, "along c": 1.96}, "birefringence_at_long_wavelengths": 0.031, "birefringence_at_589_nm": 0.037, "abbe_number": 22, "onset_of_direct_absorption_at_1_per_μm_eV": 4.08, "onset_above_band_gap_eV": 0.11, "onset_of_direct_absorption_at_10_per_μm_eV": 4.11, "direct_absorption_at_589_nm_per_μm": 0, "efficiency_of_an_ideal_solar_cell_0.5_μm_thick_by_direct_absorption_percent": 0.0}, "ground_state": {"method": "r²SCAN+rVV10", "program": "dft", "energy_above_hull_meV_per_atom": 73, "magnetic_order": "none"}, "notes_on_the_results": {"notes": ["Every transition is moved up by 0.87 eV, which without the coupling would make the least direct gap 4.80 eV, as in HSE06. The coupling narrows r²SCAN's least direct gap by 0.72 eV, to 3.21 eV, which the shift makes 4.08 eV. It narrows r²SCAN's band gap by 0.53 eV, and the same change turns the 4.50 eV in HSE06 into 3.97 eV.", "Up to 11 eV, the mean ε₂, smoothed by 0.1 eV, has peaks of 2.4 at 4.3 eV, 3.5 at 6.7 eV, 3.4 at 7.5 eV and 3.7 at 9.0 eV.", "Without the coupling, by the same functional and shift, absorption would reach 1 per μm at 4.80 eV, which is 0.30 eV above its band gap of 4.50 eV; the index at 589 nm would be 1.91; the Abbe number would be 27.1; a film's efficiency would be 0.0%.", "The remaining notes are on the crystal's structure and ground state.", "The crystal's relaxation began in space group P1 with 10 atoms in the primitive cell, and ended within 0.03 Å of the higher symmetry of space group R-3."]}, "run_times": {"this_property": ["r²SCAN single point (10 atoms, 48 k-points): 21 s on 4 vCPUs (Intel Xeon).", "r²SCAN single point (10 atoms, 168 k-points): 28 s on 16 vCPUs (Intel Xeon).", "r²SCAN single point with band energies, 2 runs (10 atoms, 48 k-points): 14 s (bands at 155 k-points) and 17 s (bands at 68 k-points) on 16 vCPUs (Intel Xeon).", "r²SCAN single point with band energies (10 atoms, 48 k-points, bands at 45 k-points): 31 s on 4 vCPUs (Intel Xeon).", "HSE06 single point with band energies (10 atoms, 3×3×3 k-mesh, bands at 11 k-points): 49 s on 16 vCPUs (Intel Xeon).", "r²SCAN+SOC single point with band energies (10 atoms, 48 k-points, with a search for the band edges over many further k-points): 30 s on 16 vCPUs (Intel Xeon).", "r²SCAN+SOC single point with independent-particle optics (10 atoms, 100 k-points, 800-point k-mesh for the optics, 216 bands): 13 min on 16 vCPUs (Intel Xeon).", "r²SCAN single point with independent-particle optics (10 atoms, 100 k-points, 800-point k-mesh for the optics, 108 bands): 95 s on 16 vCPUs (Intel Xeon).", "r²SCAN single point with independent-particle optics (10 atoms, 60 k-points, 108 bands, k·p interpolation between the k-points): 92 s on 4 vCPUs (Intel Xeon).", "Together these used 4.6 vCPU-hours."]}}